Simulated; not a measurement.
{"formula": "ZnMn3Nb2O9", "space_group": "P3c1", "property": "effective masses", "method": {"name": "r²SCAN+U without spin–orbit coupling or phonons, as the bare bands' conductivity masses, averaged over each edge's carriers at 300 K", "program": "The DFT code and BoltzTraP2 26.3.1"}, "notes": ["A carrier's mass is the harmonic mean over directions.", "The distance to the next band is the least at one k-point, among the states within 0.1 eV of the edge.", "A density-of-states mass is that of one band with both spins which would hold as many carriers.", "The moments are held in their order, which a real crystal may have lost at 300 K. Another order, even of nearly the same energy, can halve or double a heavy mass.", "These masses can depend strongly on the U, and with the same U two codes differed by a quarter in one of our tests. Real carriers in such a crystal may hop as small polarons, which are left out.", "The remaining notes are on the crystal's structure and ground state.", "In our tests on oxides of divalent Mn or Ni, the gap in r²SCAN with a U was mostly too narrow, by up to 1.8 eV.", "r²SCAN+U can choose the wrong magnetic order, or give one to a crystal that really has none."], "caution": "Some of these results are doubtful; see the notes after them.", "structure": {"cell": {"a": 5.281, "c": 14.339}, "sites": [["Zn", "2a", 0, 0, 0], ["Mn", "2a", 0, 0, 0.2178], ["Mn", "2b", "1/3", "2/3", 0.1849], ["Mn", "2b", "1/3", "2/3", 0.4019], ["Nb", "2c", "2/3", "1/3", 0.0611], ["Nb", "2c", "2/3", "1/3", 0.3452], ["O", "6d", 0.0035, 0.3605, 0.289], ["O", "6d", 0.329, 0.0225, 0.6167], ["O", "6d", 0.3786, 0.0575, 0.9533]], "relaxed_in": "r²SCAN+U (U = 1.7 eV on Mn)", "starting_structure": "a calculated one from the Materials Project"}, "values": {"electron_mass_mₑ": 0.84, "electron_masses_by_direction_mₑ": {"in the ab plane": 0.73, "along c": 1.2}, "electron_density_of_states_mass_mₑ": 0.51, "effective_density_of_conduction_states_at_300_K_per_cm3": 9.3e+18, "conduction_bottom_at": "Γ", "distance_to_the_next_conduction_band_of_its_spin_eV": 0.14, "distance_to_the_conduction_bottom_of_the_other_spin_eV": 0.16, "hole_mass_mₑ": 3.9, "hole_masses_by_direction_mₑ": {"in the ab plane": 2.8, "along c": 20}, "hole_density_of_states_mass_mₑ": 3.9, "effective_density_of_valence_states_at_300_K_per_cm3": 1.9e+20, "valence_top_at": "Γ", "distance_to_the_next_valence_band_of_its_spin_eV": 0.0, "distance_to_the_valence_top_of_the_other_spin_eV": 0.32}, "ground_state": {"method": "r²SCAN+U", "program": "dft", "energy_above_hull_meV_per_atom": 11, "magnetic_order": "ferrimagnetic"}, "notes_on_the_results": {"notes": ["Two bands of one spin meet at the valence top, to within 5 meV."], "on_the_method": {"known_error": "We have no test on magnets or on bands as narrow as its holes', whose masses depend strongly on the functional and the U, and whose real carriers often hop as small polarons."}}, "run_times": {"this_property": ["r²SCAN+U single point with band energies, 8 runs (30 atoms, 144 k-points, spin-polarised): from 38 s (bands at 25 k-points) to 2.4 min (bands at 160 k-points) on 16 vCPUs (AMD EPYC), summing to 13 min.", "BoltzTraP2, band interpolation and Boltzmann transport (30 atoms, 12 bands, 197 irreducible k-points): 21 s on 4 vCPUs (AMD EPYC).", "Together these used 3.4 vCPU-hours."]}}